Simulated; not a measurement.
{"formula": "KAlW2O8", "space_group": "P-3m1", "property": "electric field gradients and quadrupole couplings", "method": {"name": "r²SCAN", "program": "dft", "known_error": "In our tests on 74 crystals, 83 quadrupole couplings of various elements lay typically 10% from the measured ones, and within 25% four times in five, though small ones can be far off."}, "notes": ["The gradients are for atoms at rest. Vzz is the tensor's principal value of largest size. A coupling is the size of eQVzz/h, for the isotope's tabulated quadrupole moment Q (Stone, IAEA, INDC(NDS)-0833, 2021). A site's number counts its element's sites in the structure's order.", "Spin–orbit coupling is left out, which can move the gradients at and beside W. In our tests it moved some heavy elements' by next to nothing, and Bi's in Bi₂Se₃ by over half.", "We haven't compared a gradient at W with measurement, so the known error doesn't cover it.", "The remaining notes are on the crystal's structure and ground state.", "In a wide-gap oxide of Ti, V, Nb, Ta, Mo or W, the gap in r²SCAN is typically 0 to 15% below the measured edge of absorption, by our tests."], "values": {"sites": {"K": {"Vzz_1e21_V_per_m2": -2.61, "asymmetry": 0.0, "isotope": "39K", "quadrupole_coupling_size_MHz": 3.8, "highest_NQR_line_MHz": 1.9}, "Al": {"Vzz_1e21_V_per_m2": -0.094, "asymmetry": 0.0, "Vzz_axis": "along c", "isotope": "27Al", "quadrupole_coupling_size_MHz": 0.332, "highest_NQR_line_MHz": 0.1}, "W": {"Vzz_1e21_V_per_m2": 5.25, "asymmetry": 0.0}, "O1": {"Vzz_1e21_V_per_m2": 0.46, "asymmetry": 0.0, "isotope": "17O", "quadrupole_coupling_size_MHz": 0.286, "highest_NQR_line_MHz": 0.086}, "O2": {"Vzz_1e21_V_per_m2": 4.05, "asymmetry": 0.28, "isotope": "17O", "quadrupole_coupling_size_MHz": 2.51, "highest_NQR_line_MHz": 0.741}}}, "structure": {"cell": {"a": 5.571, "c": 7}, "sites": [["K", "1a", 0, 0, 0], ["Al", "1b", 0, 0, 0.5], ["W", "2d", "1/3", "2/3", 0.2612], ["O", "2d", "1/3", "2/3", 1.0126], ["O", "6i", 0.1576, 0.8424, 0.341]], "relaxed_in": "r²SCAN", "starting_structure": "a calculated one from the Open Quantum Materials Database"}, "ground_state": {"method": "r²SCAN", "program": "dft", "energy_above_hull_meV_per_atom": 11, "magnetic_order": "none"}, "notes_on_the_results": {"notes": ["By Löwdin's projections, Al's p orbital along the axis of Vzz holds 0.45 electrons, and the two across it 0.42 each on average. These counts move charge from anions to cations, so they compare only between sites with like neighbours, and to about 0.03 electron. In our tests an imbalance of under 0.2 electron followed the gradient poorly."]}, "run_times": {"this_property": ["r²SCAN single point with electric field gradients (12 atoms, 288 k-points): 15 s on 4 vCPUs (AMD EPYC).", "r²SCAN single point (12 atoms, 288 k-points): 8 s on 4 vCPUs (AMD EPYC).", "Together these used 92 vCPU-seconds."]}}